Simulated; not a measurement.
{"material": "amorphous SiO₂/largely crystalline HfO₂ with an oxide layer of Nb", "family": "dipole layers between amorphous silica and largely crystalline hafnia", "design": {"dopant": "Nb", "codopant": null, "share": 50}, "added_cations_1e14_per_cm2": {"Nb": 7.26}, "method": "Learned potentials made this structure. NEP89 quenched the two films, and PET-MAD relaxed them, and then, with every mass set to 25 u, melted the middle of the stack at 5000 K, held it at 3200 K for 4.5 ps, cooled it to 1400 K in 9 ps and then to 100 K, and relaxed it. r²SCAN at 500 eV (PAW, Γ point, dipole correction) then relaxed it for up to 12 steps, towards 0.12 eV/Å. Atoms tagged 0 stayed where the potentials put them, and those tagged 2 moved as one body. The undoped stacks' and crystalline oxides' values were calculated beforehand in the DFT code, with the same PAW files. A threshold shift is the vacuum step of a blank, which is the same stack with a layer of HfO₂, less this stack's.", "check_against_measurements": "This method missed its check: for six elements, differences between mean shifts were 0.32 V off, where 0.25 was allowed and predicting no change gives 0.44. That supports a large change's direction, and not its size. The other quantities are unchecked. No measured shift was compared for Nb.", "limits": "There is no silicon channel, gate metal or fixed charge, and the layer was put at the interface by hand. The potentials have no explicit long-range electrostatics. PET-MAD's energies favour large dipoles more than r²SCAN's do, so it probably exaggerates differences between layers. The slab's free faces can set its gap. The melt's height is fixed by an assumed volume for each oxide, which the added thickness mostly repeats.", "note": "This is one small glass. Its step scatters from glass to glass by 0.6 to 1.2 V, depending on the layer, so only the mean of many is a prediction. A state's shares are as the DFT code divides it among the atoms, and another division would give other shares.", "zero_of_the_shifts": "The blank only adds HfO₂ to HfO₂, which should shift nothing, yet its vacuum step lies 0.26 ± 0.05 V from that of the stack with no layer, for an unknown cause. So the zero of these shifts is unsure by about that much, and those from the blank were mostly more negative than the measured ones. This layer's mean shift is negative from the blank and positive from the stack with no layer, so the calculation doesn't show which way it moves a threshold.", "threshold_shift_of_all_cells_V": {"mean": -0.194, "standard_error": 0.054, "cells": 128, "mean_from_the_stack_with_no_layer": 0.071}, "r2SCAN": {"vacuum_step_hafnia_less_silica_eV": -1.492, "slab_gap_eV": 2.968, "highest_filled_state_shares": {"O": 0.96, "Si": 0.0, "Hf": 0.04, "Nb": 0.0}, "lowest_empty_state_shares": {"O": 0.34, "Si": 0.0, "Hf": 0.09, "Nb": 0.57}, "threshold_shift_V": -0.507, "largest_force_left_eV_per_angstrom": 0.103, "dopants": {"Nb": {"effective_coordination_number": 4.76, "oxygen_bond_angstrom": 1.927, "share_of_its_oxygens_on_Si": 0.16, "share_of_its_oxygens_on_Hf": 0.73}}, "Si_O_Si_bridges": 44, "oxygens_on_one_Si": 8, "O_O_bonds": 0}, "HSE06_on_that_structure": {"vacuum_step_hafnia_less_silica_eV": -1.62, "slab_gap_eV": 4.047}, "structure_from_the_learned_potentials": {"cell_angstrom": [10.5, 10.5, 30.0], "elements": "O O O O Si O O Si O O O Si O O Si O O Si O O O O O O O O O O Si O Si O Si O O Si O Si O O O O Si O Si O O Si O O Si Si Si O O Si O O O O O Si Si O Si Si O Si Si Si O O O O O O O O O O O Hf Hf O Hf Hf O O O O O O O O O O O O O Hf O Hf O Hf O O O Hf O O O O Hf O O O O O Hf O Hf O Hf Hf Hf Hf Hf Hf Hf Hf O O O Hf Hf O O Hf O O O Hf O Hf O O O O O Nb Nb O Nb O O O Nb O O O Nb O O Nb O O O O Nb Nb O O", "tags": "1011110101001111001100110100100110001000100101010101011100000001010010011121111122212121112221212222221212111222111122121121111121221222222211121111111111111111111111111111", "positions_angstrom": [[0.984, 1.98, 9.893], [8.316, 8.392, 5.53], [5.097, 7.656, 11.327], [1.781, 3.246, 13.922], [1.647, 3.865, 12.369], [5.869, 9.316, 13.164], [6.318, 6.711, 5.352], [4.227, 3.581, 10.561], [1.421, 1.264, 5.605], [6.585, 0.473, 10.536], [6.534, 1.057, 6.03], [5.37, 5.598, 6.043], [4.183, 9.935, 10.324], [4.213, 4.849, 9.541], [10.007, 10.413, 13.318], [0.193, 3.273, 11.964], [9.181, 1.003, 5.672], [1.27, 0.757, 8.902], [8.509, 10.244, 12.651], [9.06, 1.361, 10.845], [0.269, 9.429, 5.806], [5.67, 9.144, 5.838], [10.349, 8.109, 11.349], [3.489, 7.452, 9.285], [2.613, 5.385, 7.646], [7.729, 7.5, 12.05], [7.86, 4.992, 8.208], [8.038, 2.604, 7.388], [6.201, 7.855, 12.52], [3.978, 0.631, 5.806], [2.709, 4.539, 6.262], [9.112, 6.196, 10.137], [3.831, 8.371, 10.606], [3.137, 3.019, 6.559], [5.168, 0.045, 8.104], [8.206, 8.943, 8.43], [1.202, 9.85, 9.695], [0.126, 0.5, 6.189], [1.202, 4.577, 5.67], [2.591, 0.856, 7.976], [4.605, 2.111, 9.864], [9.595, 8.329, 7.852], [6.825, 8.054, 6.113], [5.966, 6.765, 13.689], [2.78, 1.459, 6.474], [5.26, 3.874, 11.786], [8.992, 4.563, 5.868], [8.874, 7.599, 10.914], [10.44, 6.802, 5.878], [1.654, 5.426, 12.751], [10.389, 5.257, 6.351], [1.047, 9.194, 11.178], [3.793, 6.082, 8.487], [0.669, 10.436, 12.163], [9.359, 3.592, 9.817], [7.755, 0.825, 11.642], [3.939, 5.173, 5.374], [8.042, 10.459, 7.865], [7.034, 8.044, 7.742], [0.086, 0.824, 7.801], [4.993, 6.322, 7.444], [9.786, 8.22, 6.236], [7.77, 4.099, 6.858], [8.242, 8.801, 10.002], [9.235, 4.966, 9.077], [5.159, 0.562, 9.684], [6.305, 4.276, 6.2], [5.329, 0.082, 6.481], [10.158, 2.505, 10.648], [7.97, 1.132, 6.753], [10.423, 5.112, 7.985], [2.461, 8.457, 11.496], [6.268, 3.316, 15.053], [8.746, 6.957, 17.402], [5.718, 6.872, 24.594], [9.867, 7.002, 20.916], [4.412, 3.269, 21.003], [3.972, 5.249, 19.164], [4.449, 10.315, 20.962], [2.584, 8.341, 17.124], [8.481, 1.621, 22.832], [1.761, 8.618, 24.221], [4.347, 10.369, 23.121], [4.176, 4.898, 14.41], [9.594, 3.371, 23.121], [4.816, 10.109, 14.645], [5.759, 5.115, 22.638], [4.218, 3.292, 17.006], [6.951, 10.448, 20.387], [4.95, 6.875, 21.038], [8.16, 6.867, 24.647], [2.908, 10.368, 24.645], [3.232, 5.119, 22.833], [9.87, 8.604, 19.038], [0.467, 6.87, 24.593], [1.477, 5.919, 18.192], [5.718, 3.368, 24.596], [0.51, 8.617, 22.636], [2.908, 3.368, 24.648], [1.76, 5.118, 24.22], [8.159, 10.368, 24.645], [7.013, 8.617, 24.222], [0.769, 6.844, 15.504], [1.761, 1.616, 24.221], [7.377, 8.075, 19.492], [0.509, 5.119, 22.634], [9.879, 10.391, 21.011], [0.691, 8.72, 20.522], [7.371, 5.49, 19.749], [3.231, 1.62, 22.832], [8.483, 8.618, 22.832], [8.48, 5.12, 22.831], [8.505, 10.138, 19.154], [3.257, 0.68, 17.168], [1.452, 0.003, 19.583], [1.677, 2.587, 18.975], [8.159, 3.37, 24.648], [5.759, 1.61, 22.639], [6.672, 8.036, 17.347], [0.508, 1.61, 22.637], [5.484, 4.952, 20.512], [4.975, 8.089, 18.597], [7.011, 1.617, 24.223], [5.624, 8.724, 20.506], [2.719, 4.172, 17.949], [8.422, 3.434, 19.293], [0.397, 1.701, 20.469], [10.363, 5.645, 16.833], [4.346, 3.37, 23.125], [5.538, 1.56, 20.504], [2.908, 6.868, 24.646], [5.759, 8.616, 22.638], [0.775, 9.874, 16.712], [9.597, 10.369, 23.119], [7.011, 5.118, 24.223], [3.231, 8.618, 22.831], [0.468, 3.37, 24.59], [4.346, 6.87, 23.122], [5.718, 10.37, 24.594], [0.467, 10.369, 24.593], [9.736, 3.242, 20.936], [2.283, 5.52, 14.655], [9.625, 4.972, 18.681], [9.597, 6.869, 23.119], [9.372, 1.52, 19.038], [0.57, 1.939, 16.613], [7.67, 9.749, 17.443], [4.553, 1.454, 13.577], [5.85, 0.786, 15.852], [3.148, 7.154, 18.341], [4.961, 6.455, 15.259], [7.421, 3.087, 17.591], [1.647, 0.713, 17.753], [5.476, 1.516, 18.563], [6.84, 3.16, 20.439], [3.127, 7.369, 14.634], [0.25, 2.826, 15.083], [1.481, 4.314, 16.219], [7.159, 1.975, 12.628], [10.023, 1.364, 14.094], [5.832, 2.349, 16.877], [0.008, 9.206, 14.285], [5.374, 8.484, 15.826], [8.822, 6.7, 19.352], [3.546, 5.928, 16.731], [9.595, 4.222, 15.501], [2.8, 9.919, 14.647], [6.281, 6.197, 16.53], [5.665, 2.861, 13.387], [1.568, 8.743, 15.36], [2.772, 3.44, 11.307], [2.349, 7.818, 19.939]]}, "structure_after_r2SCAN": {"cell_angstrom": [10.5, 10.5, 30.0], "elements": "O O O O Si O O Si O O O Si O O Si O O Si O O O O O O O O O O Si O Si O Si O O Si O Si O O O O Si O Si O O Si O O Si Si Si O O Si O O O O O Si Si O Si Si O Si Si Si O O O O O O O O O O O Hf Hf O Hf Hf O O O O O O O O O O O O O Hf O Hf O Hf O O O Hf O O O O Hf O O O O O Hf O Hf O Hf Hf Hf Hf Hf Hf Hf Hf O O O Hf Hf O O Hf O O O Hf O Hf O O O O O Nb Nb O Nb O O O Nb O O O Nb O O Nb O O O O Nb Nb O O", "tags": "1011110101001111001100110100100110001000100101010101011100000001010010011121111122212121112221212222221212111222111122121121111121221222222211121111111111111111111111111111", "positions_angstrom": [[0.944, 1.953, 9.902], [8.316, 8.392, 5.53], [5.144, 7.669, 11.263], [1.9, 2.989, 13.848], [1.673, 3.695, 12.341], [5.884, 9.185, 13.239], [6.318, 6.711, 5.352], [4.252, 3.543, 10.546], [1.421, 1.264, 5.605], [6.578, 0.401, 10.553], [6.534, 1.057, 6.03], [5.37, 5.598, 6.043], [4.168, 9.942, 10.316], [4.215, 4.848, 9.558], [10.049, 10.199, 13.314], [0.184, 3.157, 12.007], [9.181, 1.003, 5.672], [1.27, 0.757, 8.902], [8.544, 10.155, 12.643], [9.008, 1.342, 10.857], [0.269, 9.429, 5.806], [5.67, 9.144, 5.838], [10.376, 8.075, 11.302], [3.492, 7.462, 9.259], [2.613, 5.385, 7.646], [7.762, 7.477, 12.049], [7.86, 4.992, 8.208], [8.038, 2.604, 7.388], [6.219, 7.781, 12.485], [3.978, 0.631, 5.806], [2.709, 4.539, 6.262], [9.106, 6.193, 10.124], [3.852, 8.371, 10.577], [3.137, 3.019, 6.559], [5.168, 0.045, 8.104], [8.206, 8.943, 8.43], [1.225, 9.834, 9.675], [0.126, 0.5, 6.189], [1.202, 4.577, 5.67], [2.591, 0.856, 7.976], [4.64, 2.101, 9.806], [9.595, 8.329, 7.852], [6.825, 8.054, 6.113], [5.965, 6.59, 13.552], [2.78, 1.459, 6.474], [5.251, 3.737, 11.805], [8.992, 4.563, 5.868], [8.888, 7.59, 10.894], [10.44, 6.802, 5.878], [1.714, 5.232, 12.799], [10.389, 5.257, 6.351], [1.082, 9.152, 11.141], [3.793, 6.082, 8.487], [0.703, 10.357, 12.166], [9.371, 3.609, 9.85], [7.739, 0.76, 11.678], [3.939, 5.173, 5.374], [8.042, 10.459, 7.865], [7.034, 8.044, 7.742], [0.086, 0.824, 7.801], [4.993, 6.322, 7.444], [9.786, 8.22, 6.236], [7.77, 4.099, 6.858], [8.25, 8.796, 10.001], [9.235, 4.966, 9.077], [5.173, 0.549, 9.68], [6.305, 4.276, 6.2], [5.329, 0.082, 6.481], [10.115, 2.47, 10.659], [7.97, 1.132, 6.753], [10.423, 5.112, 7.985], [2.488, 8.41, 11.476], [6.406, 3.099, 15.109], [8.925, 6.504, 17.39], [5.942, 6.368, 24.564], [10.069, 6.517, 20.884], [4.615, 2.783, 20.983], [4.193, 4.748, 19.09], [4.654, 9.835, 20.935], [2.668, 7.909, 17.093], [8.705, 1.116, 22.802], [1.985, 8.113, 24.191], [4.571, 9.864, 23.091], [4.354, 4.568, 14.308], [9.818, 2.866, 23.091], [4.875, 9.904, 14.772], [5.983, 4.611, 22.608], [4.319, 2.833, 16.903], [7.138, 9.986, 20.31], [5.14, 6.378, 20.999], [8.384, 6.362, 24.617], [3.132, 9.864, 24.615], [3.456, 4.615, 22.803], [10.058, 8.116, 19.008], [0.691, 6.366, 24.563], [1.697, 5.475, 18.172], [5.942, 2.864, 24.566], [0.734, 8.112, 22.606], [3.132, 2.864, 24.618], [1.984, 4.614, 24.19], [8.383, 9.863, 24.615], [7.237, 8.113, 24.192], [0.891, 6.472, 15.488], [1.985, 1.112, 24.191], [7.545, 7.623, 19.453], [0.733, 4.615, 22.604], [10.096, 9.904, 20.973], [0.885, 8.22, 20.49], [7.562, 5.02, 19.749], [3.455, 1.115, 22.802], [8.707, 8.113, 22.802], [8.704, 4.615, 22.801], [8.719, 9.68, 19.117], [3.552, 0.046, 17.05], [1.653, -0.491, 19.518], [1.962, 2.066, 18.958], [8.383, 2.866, 24.618], [5.983, 1.106, 22.609], [6.809, 7.676, 17.306], [0.732, 1.105, 22.607], [5.673, 4.46, 20.483], [5.136, 7.668, 18.559], [7.235, 1.112, 24.193], [5.799, 8.235, 20.473], [2.905, 3.688, 17.939], [8.643, 2.986, 19.312], [0.621, 1.199, 20.432], [10.53, 5.247, 16.839], [4.57, 2.865, 23.095], [5.744, 1.086, 20.461], [3.132, 6.364, 24.616], [5.983, 8.112, 22.608], [0.9, 9.495, 16.684], [9.821, 9.865, 23.089], [7.235, 4.614, 24.193], [3.455, 8.114, 22.801], [0.692, 2.866, 24.56], [4.57, 6.366, 23.092], [5.942, 9.865, 24.564], [0.691, 9.864, 24.563], [9.982, 2.747, 20.914], [2.433, 5.186, 14.657], [9.839, 4.536, 18.685], [9.821, 6.365, 23.089], [9.584, 1.065, 19.006], [1.033, 1.546, 16.567], [7.879, 9.322, 17.408], [4.569, 1.316, 13.788], [6.139, 0.464, 15.882], [3.298, 6.724, 18.269], [5.101, 6.186, 15.169], [7.636, 2.716, 17.609], [1.959, 0.223, 17.706], [5.614, 1.209, 18.534], [7.066, 2.676, 20.446], [3.248, 7.036, 14.608], [0.486, 2.48, 15.116], [1.683, 3.958, 16.196], [7.09, 1.857, 12.674], [10.12, 1.08, 14.201], [6.045, 2.042, 16.842], [0.079, 8.924, 14.197], [5.471, 8.188, 15.828], [8.988, 6.246, 19.331], [3.77, 5.566, 16.653], [9.77, 3.795, 15.598], [2.86, 9.565, 14.614], [6.495, 5.912, 16.354], [5.607, 2.767, 13.484], [1.626, 8.388, 15.291], [2.771, 3.339, 11.234], [2.563, 7.376, 19.919]]}, "run_times": ["melt and quench of 2 cells with the learned potential PET-MAD, 64 runs (172 atoms): 2,460 to 5,323 s each on 4 vCPUs (AMD EPYC, Intel Xeon).", "r²SCAN relaxation, 128 runs (172 atoms): 103 to 619 s each on 16 vCPUs (AMD EPYC, Intel Xeon).", "HSE06 single point, 4 runs (172 atoms): 422 to 573 s each on 16 vCPUs (AMD EPYC)."]}